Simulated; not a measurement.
{"formula": "V2CrGe6", "space_group": "C222", "property": "magnetocrystalline anisotropy and orbital moments", "method": {"name": "r²SCAN with spin–orbit coupling, in the projected form, by second variation, summed by tetrahedra", "program": "dft", "known_error": "On 20 ferromagnetic metals in our tests, given their measured structures and orders, it had the measured easy direction for 16 and the anisotropy constant within a factor of two for 10, but another order can reverse its sign. r²SCAN has no unique form for spins that can tilt. On 60 random magnets with small cells, in the DFT code but with smearing, older PAW data and coarser k-meshes, the spin–orbit part in its multicollinear form, which we trust less, differed from the projected form's by a median of 21%, and had the other sign for 6. In the projected form, second variation came within 10% of self-consistent runs for 56 of the 58 of those that had both."}, "notes": ["The anisotropy is for 0 K, and includes the dipolar energy. We haven't tested the orbital moments against measurements.", "An element's sites are numbered as they come in the structure.", "The remaining notes are on the crystal's structure and ground state.", "r²SCAN puts the magnetic metals Cr, Fe and Co too low in energy beside many of their compounds, so one that has been made can seem unstable, most of all where that element is among its competing phases.", "r²SCAN can give a metal moments that are too large, or that the real one lacks, and can choose the wrong order."], "caution": "Some of these results are doubtful; see the notes after them.", "values": {"anisotropy_constant_MJ_per_m3": 0.017, "anisotropy_energy_meV_per_magnetic_atom": 0.014, "easy_axis": "c", "hard_axis": "a", "direction_is_clear_of_the_k_point_error": false, "spin_magnetisation_T": 0.18, "orbital_moments_μB": {"spins along c": {"V": -0.011, "Cr": -0.002}, "spins along b": {"V": -0.007, "Cr": 0.002}}}, "structure": {"cell": {"a": 4.746, "b": 8.313, "c": 6.626}, "sites": [["V", "4k", 0.25, 0.25, 0.6715], ["Cr", "2a", 0, 0, 0], ["Ge", "4g", 0, 0.3361, 0], ["Ge", "8l", 0.2497, 0.0855, 0.3355]], "relaxed_in": "r²SCAN", "starting_structure": "a calculated one from the Alexandria database"}, "ground_state": {"method": "r²SCAN", "program": "dft", "energy_above_hull_meV_per_atom": 120, "magnetic_order": "ferromagnetic"}, "notes_on_the_results": {"notes": ["Spin–orbit coupling is added to the collinear state by second variation. In r²SCAN the spin moments within atomic spheres are V −0.08, Cr 2.48, Ge1 −0.06, Ge2 −0.04 μB.", "The easiest direction comes out as c. Spins along b cost 0.0141 meV per magnetic atom more, and along a, the hardest, 0.0805. The barrier between the first two is K = 0.017 MJ/m³, to within about 0.042 from the k-points and how they are summed. K is too near its error, so which direction is easier isn't settled.", "In meV per magnetic atom, the energy along b less that along c is made of +0.0159 from spin–orbit coupling in second variation with smearing, +0.0076 from removing the smearing and −0.0094 from the dipolar fields between the atoms (without a sample's shape). Half the change in each element's spin–orbit energy is V +0.0123, Cr +0.0144, Ge −0.0146. That splits what two elements cause together equally between them, and would add up to the first part if second order were exact.", "Orbital moments are means over a site's atoms, projected on orthogonalised (Löwdin) atomic orbitals, in second variation, and positive where parallel to the atom's spin.", "The anisotropy field 2|K|/M would be 0.245 T and the hardness 0.83, but no field, magnetic hardness or energy product is given as a value, since K's sign isn't settled.", "The dipolar part is summed over the spin density of the run without spin–orbit coupling. It leaves out each atom's field on itself, taking an atom to be all the points that lie nearest to it. With touching spheres as the atoms, it would be −0.0105 meV per magnetic atom, in place of −0.0094.", "In its projected form, r²SCAN sees the spin density only along the direction that is being tested, so a tilt of the spins away from that direction has no exchange field.", "The finest k-mesh has 2,880 points. The directions' energies are summed on it by tetrahedra, which have no smearing but converge more slowly with the k-mesh. The density, the spin and orbital moments and the elements' shares have a Gaussian smearing of 0.1 eV. The PAW data and the cutoff, of 528 eV, are the defaults of the DFT code."]}, "run_times": {"this_property": ["r²SCAN single point (9 atoms, 360 k-points, spin-polarised): 64 s on 4 vCPUs (Intel Xeon).", "NumPy and SciPy, dipolar sum over the spin density: 6 s on 4 vCPUs (Intel Xeon).", "r²SCAN single point with force-theorem magnetic anisotropy, continued from the converged state (9 atoms, 360 k-points, 2,880-point k-mesh for the non-self-consistent bands, spin-polarised): 8.8 min on 4 vCPUs (Intel Xeon).", "Together these used 40 vCPU-minutes."]}}